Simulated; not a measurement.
{"formula": "La8Ir3Te4Se", "space_group": "R-3m", "property": "orbital make-up of the electronic states", "method": {"name": "r²SCAN+rVV10, with Löwdin's projections of the states", "program": "our DFT code", "known_error": "In our tests on 61 crystals, our DFT code and VASP agreed within 0.05 eV on a centre and 1 point on a share nine times in ten, but another choice of orbitals often changes a share by 10 to 60% of itself, and typically moves a centre by 0.1 eV, or by 0.3 for an early metal's d and 0.7 for a metal's p."}, "notes": ["Our DFT code projects the states on free atoms' orbitals, made orthogonal by Löwdin's method, and our own script averages over energy, so counts and shares are approximate.", "A shell's centre is the mean energy of the middle 80% of its filled states, over all its element's atoms, and its marks are the means around their 10% and 90% points. Its count includes its share of the bonds, so a formally empty shell has one too.", "Energies are from the Fermi level, and states are counted down to −12 eV, or −17 for La 5d, Te 5s, Te 5p and Se 4p. A shell may have gaps between its marks, so its centre is a mean and needn't be a level. Weight in a distant band can pull a mark far out, and the centre too.", "Densities of states are of both spins, and are converged to about 5%, except beside narrow peaks and in dips. Those at the Fermi level are averaged over about 0.1 eV, so beside a steep edge they take in its tail.", "The rest of the states lies in shells that aren't named, such as most elements' outer s, or in no orbital, as between the atoms. Most metals' empty p shells aren't projected on, so their neighbours' counts and shares take in part of that weight.", "The d shell of La is wide enough to take in part of the neighbours' states, so its weight in the filled states and at the Fermi level can be too high.", "The f shell of La is empty in the free atom, so its count is mixed in from other states, and its weight in the filled states and at the Fermi level depends much on the projection.", "These states are calculated without spin–orbit coupling, which would split Ir 5d, Se 4p and Te 5p."], "caution": "The crystal's structure or ground state is in some doubt; see the notes after the results.", "structure": {"cell": {"a": 8.651, "c": 22.647}, "sites": [["La", "6c", 0, 0, 0.2368], ["La", "18h", 0.159, 0.841, 0.0958], ["Ir", "9d", 0.5, 0, 0.5], ["Te", "3a", 0, 0, 0], ["Te", "9e", 0.5, 0, 0], ["Se", "3b", 0, 0, 0.5]], "relaxed_in": "r²SCAN+rVV10", "starting_structure": "a calculated one from the Alexandria database"}, "values": {"filled_shells": {"La 5d": {"electrons_per_atom": 2.0, "centre_eV": -2.85, "lower_mark_eV": -6.1, "upper_mark_eV": -0.3}, "La 4f": {"electrons_per_atom": 0.2, "centre_eV": -2.32, "lower_mark_eV": -3.5, "upper_mark_eV": -0.6}, "Ir 5d": {"electrons_per_atom": 8.1, "centre_eV": -2.58, "lower_mark_eV": -3.3, "upper_mark_eV": -2.1}, "Te 5s": {"electrons_per_atom": 1.6, "centre_eV": -11.54, "lower_mark_eV": -11.9, "upper_mark_eV": -11.2}, "Te 5p": {"electrons_per_atom": 4.5, "centre_eV": -3.21, "lower_mark_eV": -4.3, "upper_mark_eV": -2.0}, "Se 4p": {"electrons_per_atom": 4.5, "centre_eV": -4.28, "lower_mark_eV": -4.8, "upper_mark_eV": -3.2}}, "states_at_the_fermi_level_per_eV_per_atom": 0.68, "mean_states_per_eV_per_atom_in_ranges_from_the_fermi_level": {"−1.5 to 0 eV": 0.21, "−0.3 to 0 eV": 0.61, "0 to 0.3 eV": 0.79, "0 to 1.5 eV": 0.75}, "shares_at_the_fermi_level_percent": {"La 5d": 68, "La 4f": 6, "Te 5p": 5, "Ir 5d": 3, "Se 4p": 1, "the rest": 17}, "states_at_the_fermi_level_per_eV_per_atom_of_its_element": {"La 5d": 0.92, "La 4f": 0.086, "Ir 5d": 0.12, "Te 5s": 0.011, "Te 5p": 0.13, "Se 4p": 0.096}}, "ground_state": {"method": "r²SCAN+rVV10", "program": "our DFT code", "energy_above_hull_meV_per_atom": 17, "magnetic_order": "ferromagnetic", "kind_of_order_is_decided_in_this_method": false}, "notes_on_the_results": {"notes": ["Within 1.5 eV of the Fermi level the density of states, per eV and atom and averaged over about 0.1 eV, is highest (1.05) at the upper end of that range. Unaveraged, it is under 0.002, as in a gap or a very light band, from about −1.57 to −1.12 eV.", "The remaining notes are on the crystal's structure and ground state.", "DFT often gives a metal weak moments that the real one lacks, so this one's may not be real."]}, "run_times": {"this_property": ["Our DFT code, r²SCAN+rVV10 single point with density of states, 2 runs (16 atoms, 9×9×9 k-mesh for the density of states, spin-polarised): 3.2 min (5×5×5 k-mesh) and 5.6 min (8×8×8 k-mesh) on 16 vCPUs (Intel Xeon)."]}}